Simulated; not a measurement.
{"title": "A matched pair for the selective deposition of Ru: RuCpEt(CO)₂, with no inhibitor, on Ru(0001) and on hydroxylated Si₃N₄", "precursor": "RuCpEt(CO)₂ [dicarbonyl(cyclopentadienyl)(ethyl)ruthenium]", "co-reactant": "H₂ [hydrogen]", "series": ["Selective deposition: each precursor, with no inhibitor, on two surfaces. The first is bare Ru(0001), and the second is β-Si₃N₄(0001) with 6.0 OH and 6.0 NH per nm²", "Selective deposition: RuCpEt(CO)₂ [dicarbonyl(cyclopentadienyl)(ethyl)ruthenium], with no inhibitor, on two surfaces. The first is bare Ru(0001), and the second is each member in turn"], "method": "Plane-wave PAW DFT, on periodic slabs. Learned potentials quenched any glass and proposed the poses and paths, and r²SCAN+rVV10 refined the lowest, so it gives the structures, bond lengths and charges. The other functionals' energies are single points on those structures, with hybrids only where the slab has a gap. A lower pose or path may exist, and only a few sorts of first reaction were searched.", "known_errors": "Such calculations failed our test of whether they predict a measured selectivity. A kinetic rule, which we fixed beforehand, turned their energies into a call of growth on one surface, on the other, or with no selectivity. It was right for 22 of 50 published cases (44%), where always saying “no selectivity” is right for 25. Of the 25 selective cases it got 6 and had 3 backwards, and it called 9 of the other 25 selective. Where all the functionals agreed it was right for 19 of 38. On 24 further cases it got 11, as does that same guess. This tests the slabs, the energies and that rule together, and says nothing of any one energy's accuracy. The simpler comparisons of rates that are given here weren't tested themselves, and neither they nor the methods' agreement should be read as a forecast of whether or where a film grows. Each surface is one small, ideal patch, which is taken to stay as it is. A rate is that of the most reactive site that was found, however scarce, so a face with few such sites can seem as reactive as one with many. Steps, grain boundaries, dirt, later reactions, the precursor's decomposition in the gas and the growth of nuclei are left out, so a ratio of first steps' rates isn't a film's selectivity. This method's transition states missed our check against measurements: r²SCAN+rVV10 put 18 of 19, mostly of small molecules on silicon and metals, lower against the gas than experiments do, and was off by 0.38 eV on average (76% of their mean size, or 3.7 decades in a rate at 250 °C), and rev-vdW-DF2 by 0.30 eV (59%). A second check judged r²SCAN+rVV10's mean errors by pass marks that we fixed beforehand. Its measurements are mostly of small molecules, and its desorptions mostly of weakly bound ones, near 200 K. The 55 free-energy barriers to desorption from metals were 22% off, mostly too high, which passes, but is no better than guessing one value for all (rev-vdW-DF2 was 30% off, mostly too low, and misses). Without Au and Ag r²SCAN+rVV10's error is 32%, which would miss. The 31 on bare oxides and graphite were 18% off, which passes (rev-vdW-DF2 was 29% off, and misses). The 20 prefactors of desorption were 1.5 decades off, mostly too high, which only just passes, but is no better than guessing one value for all. The 16 free-energy barriers to a first reaction on metals were 26% off, mostly too low, which misses (rev-vdW-DF2 was 26% off, mostly too low, and misses). The 14 free-energy barriers to a layer's decomposition on metals were 51% off, mostly too high, which misses, and is no better than guessing one value for all (rev-vdW-DF2 was 50% off, and misses). The worst was four times too high, in a perfect layer that left its fragments no free site, and 3 more layers gave no value. The 10 chances that a precursor reacts at a collision were 4.2 decades off, too high in 8, which misses, and is no better than guessing one value for all (rev-vdW-DF2 was 4.0 decades off, too high in 8, and misses). About half of those references are our estimates from the dose that saturates a face, whereas the calculation is for its best site. The 12 chances that H₂ or CH₄ reacts at a collision with a metal were 1.6 decades off, too high in 12, which passes (rev-vdW-DF2 was 1.0 decades off, too high in 10, and passes). The 43 full layers' densities were 27% off, which misses. On metals the outcome was right for 42 of 43 molecules that react on heating, and 18 of 27 that leave whole, which misses. Another 5 of its slowest cases hadn't ended. No rate was checked for a precursor of Mo, Ru or Hf, on a native oxide, or for any precursor on a layer. The hydroxylated Si₃N₄ slab isn't in its lowest form. The values here count from the slab as it was prepared, unless they say otherwise.", "definitions": "Energies are electronic ones, in eV, with no zero-point term. A binding energy, a top and a reaction energy count from the surface and the molecule apart, and are negative where they lie lower. A reaction's top is its highest saddle, or what stands in for one, and its products may lie higher still. Its barrier is that top above the whole molecule's bound state, as it's given. No barrier was searched between that state and the gas or a path's start, so the desorption barrier is taken as the binding's size. A reaction's values are those of the site where its path was followed, and its product may lie lower at another. A table of the fastest reaction's rates takes each method's own fastest at each temperature. A star marks what is bound to the surface, and ·H a molecule or ligand that has taken up a hydrogen.", "rates": {"about": "Rates are by transition-state theory, from each named method's energies on r²SCAN+rVV10's structures, with a value for each temperature. The spread is the range of the methods' logarithms. rev-vdW-DF2 and optB88-vdW are close kin, so their agreement shows little. Gases are ideal, with their translation, rigid rotation, symmetry number and spin. Calculated vibrations are r²SCAN+rVV10's harmonic ones, of the whole molecule and of the surface's light atoms that it engages. A small imaginary one counts as real, and any under 50 cm⁻¹ is raised to that. Estimated vibrations come from a rule of ours, which turns a gas's rigid motions into soft vibrations and is fitted to calculated ones, so their prefactors are only typical ones. On 919 calculated states, most of them outside that fit, it misses the free energy's thermal part by 12% on average (about 13-fold in a rate at 280 °C), and by far more with bulky ligands, so it's shifted to match a like calculated state where there is one. Where H₂ meets a precursor's fragment, the estimate for a top or an added product is instead the median of the like calculated ones, which misses those by 7% on average. Every site is taken to cover 0.2 nm², to match the calculated one, to ignore its neighbours and to trap each molecule that strikes it while it's empty. Desorption follows from that by detailed balance. “At once” marks a constant over kT/h, about 10¹³ s⁻¹, where this theory fails and no spread is given. A reaction's rate is how fast an unreacted site is converted for good, if that were its only reaction. A product can fall back until its by-product leaves, or until a further step uses it up, which is assumed to take a second. Only the time that a site spends unreacted is counted, so a rate can exceed that step's. An H atom that splits off an arriving molecule on a metal is assumed not to return. The rate includes the wait for a molecule, so it can't exceed the collisions, and methods that all reach that limit may still differ on the barrier. Tunnelling, other conformers and a weakly bound molecule's free gliding are left out, so the spread isn't the whole error. These are single steps on an ideal face, and not rates of growth.", "celsius": [150, 250, 350], "pressures_Pa": {"precursor": 10, "co-reactant": 100}}, "surfaces": {"Ru(0001)": {"is": "bare Ru(0001)", "work_function_eV": {"r²SCAN+rVV10": 5.15}}, "hydroxylated Si₃N₄": {"is": "β-Si₃N₄(0001) with 6.0 OH and 6.0 NH per nm²", "note": "The crystal's own narrow channels run straight through the slab, to its held back. Its lowest empty level lies at its back.", "slab's_band_edges_from_the_vacuum_eV": {"r²SCAN+rVV10": {"highest_filled": -6.61, "lowest_empty": -1.92}, "HSE06-D3(BJ)": {"highest_filled": -7.25, "lowest_empty": -2.17}}}}, "precursor_on_the_clean_surfaces": {"Ru(0001)": {"cell": "1.01 nm², 64 atoms before the gas, 3×3 k-points and 540 eV", "whole_molecule": {"held_by": "5 bonds between its C and the face's Ru, 2 bonds between its O and the face's Ru and 3 bonds between its Ru and the face's Ru", "shortest_distances_Å": {"its C to the face's Ru": 2.04, "its O to the face's Ru": 2.13, "its Ru to the face's Ru": 2.79}, "its_most_stretched_bond": "C–O, by 9%", "bader_charge_of_the_bound_molecule_e": -0.93, "binding_energy_eV": {"r²SCAN+rVV10": -3.23, "rev-vdW-DF2": -2.72, "optB88-vdW": -2.55, "spread": "0.68 eV (21%)"}, "vibrations": "calculated", "desorption": {"log10_prefactor_per_second_at_250_C": 19.8, "log10_rate_constant_per_second": {"r²SCAN+rVV10": [-18.4, -11.1, -6.1], "rev-vdW-DF2": [-12.3, -6.1, -2.0], "optB88-vdW": [-10.3, -4.5, -0.6], "spread": [8.1, 6.6, 5.5]}}}, "fastest_reaction_by_r²SCAN+rVV10_at_250_C": {"equation": "RuCpEt(CO)₂ → C₉H₉O₂Ru* + H*, by C–H scission", "doubts": ["Some of these results are doubtful; see the notes after them."], "sort": "scission of one of its C–H bonds", "lengths_at_its_top_Å": {"C–H, parting": 1.43}, "bader_charge_of_the_gas's_atoms_at_its_end_e": -1.42, "barrier_eV": {"r²SCAN+rVV10": 0.19, "rev-vdW-DF2": 0.19, "optB88-vdW": 0.32, "spread": "0.13 eV (68%)"}, "top_eV": {"r²SCAN+rVV10": -3.04, "rev-vdW-DF2": -2.52, "optB88-vdW": -2.23, "spread": "0.81 eV (27%)"}, "reaction_energy_eV": {"r²SCAN+rVV10": -3.64, "rev-vdW-DF2": -3.07, "optB88-vdW": -2.77, "spread": "0.87 eV (24%)"}, "vibrations": "calculated and estimated", "log10_prefactor_per_second_at_250_C": 12.9, "notes_on_the_results": {"doubts": ["Another proposed path, which might be lower, came to nothing in DFT."]}}, "log10_rate_of_the_fastest_reaction_per_site_per_second": {"r²SCAN+rVV10": [4.2, 4.2, 4.1], "rev-vdW-DF2": [4.2, 4.2, 4.1], "optB88-vdW": [4.2, 4.2, 4.1], "spread": [0.0, 0.0, 0.0]}, "other_reactions": [{"equation": "RuCpEt(CO)₂ → Ru(C₅H₅)Et(CO)* + CO*", "doubts": ["Some of these results are doubtful; see the notes after them."], "r²SCAN+rVV10": {"top_eV": -3.17, "reaction_energy_eV": -3.89}, "notes_on_the_results": {"doubts": ["Its reaction energy is that of a lower form of the product, to which no way was calculated."]}}]}, "hydroxylated Si₃N₄": {"cell": "1.50 nm², 150 atoms before the gas, 1×1 k-points and 540 eV", "doubts": ["Some of these results are doubtful; see the notes after them."], "whole_molecule": {"held_by": "1 hydrogen bond between its O and the face's H", "shortest_distances_Å": {"its O to the face's H": 2.1}, "bader_charge_of_the_bound_molecule_e": 0.0, "binding_energy_eV": {"r²SCAN+rVV10": -0.74, "rev-vdW-DF2": -0.57, "optB88-vdW": -0.82, "HSE06-D3(BJ)": -0.71}, "vibrations": "calculated", "desorption": {"log10_prefactor_per_second_at_250_C": 17.6, "log10_rate_constant_per_second": {"r²SCAN+rVV10": [10.0, 11.5, 12.4], "rev-vdW-DF2": [12.0, "at once", "at once"], "optB88-vdW": [9.1, 10.7, 11.8], "HSE06-D3(BJ)": [10.4, 11.8, 12.7], "ωB97M-V": [9.9, 11.4, 12.4], "spread": [2.9, null, null]}}}, "fastest_reaction_by_r²SCAN+rVV10_at_250_C": {"equation": "O–H* + RuCpEt(CO)₂ → O–Ru(C₅H₅)(CO)₂* + C₂H₆", "sort": "exchange of its Et with the face's O–H", "lengths_at_its_top_Å": {"O–H, parting": 1.46, "Ru–C, parting": 2.37, "H–C, forming": 1.31, "Ru–O, forming": 3.1}, "barrier_eV": {"r²SCAN+rVV10": 1.4, "rev-vdW-DF2": 1.26, "optB88-vdW": 1.3, "HSE06-D3(BJ)": 1.35, "ωB97M-V": 1.38, "spread": "0.14 eV (10%)"}, "top_eV": {"r²SCAN+rVV10": 0.66, "rev-vdW-DF2": 0.69, "optB88-vdW": 0.47, "HSE06-D3(BJ)": 0.64, "ωB97M-V": 0.62, "spread": "0.22 eV (33%)"}, "reaction_energy_with_the_by_product_in_the_gas_eV": {"r²SCAN+rVV10": -0.78, "rev-vdW-DF2": -0.72, "optB88-vdW": -0.92, "HSE06-D3(BJ)": -0.86, "ωB97M-V": -0.88, "spread": "0.20 eV (26%)"}, "desorption_barrier_of_the_by_product_eV": {"r²SCAN+rVV10": 0.28, "rev-vdW-DF2": 0.25, "optB88-vdW": 0.36, "HSE06-D3(BJ)": 0.29, "ωB97M-V": 0.31, "spread": "0.11 eV (39%)"}, "vibrations": "calculated", "log10_prefactor_per_second_at_250_C": 12.5}, "log10_rate_of_the_fastest_reaction_per_site_per_second": {"r²SCAN+rVV10": [-8.7, -7.2, -6.3], "rev-vdW-DF2": [-9.0, -7.5, -6.5], "optB88-vdW": [-6.5, -5.5, -4.8], "HSE06-D3(BJ)": [-8.4, -7.1, -6.1], "ωB97M-V": [-8.2, -6.9, -6.0], "spread": [2.5, 2.0, 1.7]}, "other_reactions": [{"equation": "O–H* + RuCpEt(CO)₂ → O–RuEt(CO)₂* + CpH", "r²SCAN+rVV10": {"top_eV": 0.9, "reaction_energy_with_the_by_product_in_the_gas_eV": 1.31}}, {"equation": "RuCpEt(CO)₂ → Ru(C₅H₅)Et(CO)* + CO", "r²SCAN+rVV10": {"top_eV": 1.43, "reaction_energy_with_the_by_product_in_the_gas_eV": 1.18}}], "notes_on_the_results": {"doubts": ["D3's coefficients for Ru switch near these structures, by a step of about 0.11 eV for each such atom, so HSE06-D3(BJ)'s values are less sure."]}}}, "co_reactant_on_the_clean_surface": {"Ru(0001)": {"cell": "1.01 nm², 64 atoms before the gas, 3×3 k-points and 510 eV", "doubts": ["Some of these results are doubtful; see the notes after them."], "whole_molecule": {"held_by": "2 bonds between its H and the face's Ru", "shortest_distances_Å": {"its H to the face's Ru": 1.7}, "its_most_stretched_bond": "H–H, by 28%", "bader_charge_of_the_bound_molecule_e": -0.07, "binding_energy_eV": {"r²SCAN+rVV10": -0.68, "rev-vdW-DF2": -0.51, "optB88-vdW": -0.43, "spread": "0.25 eV (37%)"}, "vibrations": "calculated", "desorption": {"log10_prefactor_per_second_at_250_C": 14.7, "log10_rate_constant_per_second": {"r²SCAN+rVV10": [7.1, 8.5, 9.5], "rev-vdW-DF2": [9.1, 10.2, 10.9], "optB88-vdW": [10.1, 11.0, 11.6], "spread": [3.0, 2.5, 2.1]}}}, "fastest_reaction_by_r²SCAN+rVV10_at_250_C": {"equation": "H₂ → H* + H*", "doubts": ["Some of these results are doubtful; see the notes after them."], "sort": "scission of its H–H bond", "lengths_at_its_top_Å": {"H–H, parting": 1.17}, "bader_charge_of_the_gas's_atoms_at_its_end_e": -0.56, "barrier_eV": {"r²SCAN+rVV10": 0.02, "rev-vdW-DF2": 0.03, "optB88-vdW": 0.04, "spread": "0.02 eV"}, "top_eV": {"r²SCAN+rVV10": -0.66, "rev-vdW-DF2": -0.48, "optB88-vdW": -0.38, "spread": "0.28 eV (42%)"}, "reaction_energy_eV": {"r²SCAN+rVV10": -1.38, "rev-vdW-DF2": -1.17, "optB88-vdW": -1.04, "spread": "0.34 eV (25%)"}, "vibrations": "calculated", "notes_on_the_results": {"doubts": ["By r²SCAN+rVV10 at 250 °C its H could return within a second, so its rate holds only if that H is carried off."]}}, "log10_rate_of_the_fastest_reaction_per_site_per_second": {"r²SCAN+rVV10": [6.3, 6.2, 6.2], "rev-vdW-DF2": [6.3, 6.2, 6.2], "optB88-vdW": [6.3, 6.2, 6.2], "spread": [0.0, 0.0, 0.0]}, "notes_on_the_results": {"doubts": ["The bound molecule has a bond far longer than in the gas (H–H, by 28%), so it's only loosely called whole."]}}}, "co_reactant_on_what_the_precursor_leaves_at_250_C": {"hydroxylated Si₃N₄": {"the_fragment": "It's the product of O–H* + RuCpEt(CO)₂ → O–Ru(C₅H₅)(CO)₂* + C₂H₆. The fragment is taken as given. By r²SCAN+rVV10 at 250 °C and 10 Pa it forms at 10^-7.2 s⁻¹ for each site. An atom that is called the face's may be the fragment's.", "cell": "1.50 nm², 164 atoms before the gas, 1×1 k-points and 540 eV", "doubts": ["Some of these results are doubtful; see the notes after them."], "whole_molecule": {"held_by": "no bond or hydrogen bond, going by distances", "shortest_distances_Å": {"its H to the face's O": 2.7}, "bader_charge_of_the_bound_molecule_e": 0.0, "binding_energy_eV": {"r²SCAN+rVV10": -0.08, "rev-vdW-DF2": -0.08, "optB88-vdW": -0.11, "HSE06-D3(BJ)": -0.1, "ωB97M-V": -0.1, "spread": "0.03 eV"}, "vibrations": "calculated", "desorption": {"log10_prefactor_per_second_at_250_C": 12.8, "log10_rate_constant_per_second": {"r²SCAN+rVV10": ["at once", 13.0, 12.9], "rev-vdW-DF2": ["at once", 13.0, 12.9], "optB88-vdW": [12.6, 12.7, 12.7], "HSE06-D3(BJ)": [12.8, 12.8, 12.8], "ωB97M-V": [12.7, 12.8, 12.8], "spread": [null, 0.3, 0.2]}}}, "fastest_reaction_by_r²SCAN+rVV10_at_250_C": {"equation": "Ru(C₅H₅)(CO)₂* + H₂ → RuH(C₅H₅)(CO)₂* + H*, with that H on an atom that held the fragment", "doubts": ["Some of these results are doubtful; see the notes after them."], "sort": "scission of its H–H bond across the fragment's bond to the face", "lengths_at_its_top_Å": {"H–H, parting": 0.77, "H–O, forming": 1.95, "Ru–H, forming": 2.26}, "bader_charge_of_the_gas's_atoms_at_its_end_e": 0.39, "barrier_eV": {"r²SCAN+rVV10": 1.45, "rev-vdW-DF2": 1.42, "optB88-vdW": 1.44, "HSE06-D3(BJ)": 1.48, "ωB97M-V": 1.46, "spread": "0.06 eV (4%)"}, "top_eV": {"r²SCAN+rVV10": 1.37, "rev-vdW-DF2": 1.34, "optB88-vdW": 1.33, "HSE06-D3(BJ)": 1.38, "ωB97M-V": 1.36, "spread": "0.05 eV (4%)"}, "reaction_energy_eV": {"rev-vdW-DF2": -0.59, "optB88-vdW": -0.55, "HSE06-D3(BJ)": -0.84, "ωB97M-V": -0.87}, "vibrations": "calculated", "log10_prefactor_per_second_at_250_C": 11.4, "notes_on_the_results": {"doubts": ["At its path's end the fragment's metal has lost its last bond to the face, which the equation doesn't show.", "Its reaction energy is that of a lower form of the product, to which no way was calculated."]}}, "log10_rate_of_the_fastest_reaction_per_site_per_second": {"r²SCAN+rVV10": [-12.5, -9.3, -7.1], "rev-vdW-DF2": [-12.2, -9.0, -6.9], "optB88-vdW": [-12.1, -8.9, -6.8], "HSE06-D3(BJ)": [-12.7, -9.4, -7.2], "ωB97M-V": [-12.4, -9.1, -6.9], "spread": [0.6, 0.5, 0.4]}, "other_reactions": [{"equation": "Ru(C₅H₅)(CO)₂* + H₂ → RuH(CO)₂* + CpH", "r²SCAN+rVV10": {"top_eV": 1.84, "reaction_energy_with_the_by_product_in_the_gas_eV": 1.62, "the_same_with_the_product_settled_to_a_lower_form_which_the_rates_do_not_use_eV": 1.18}, "notes_on_the_results": {"doubts": ["A path with a saddle 1.00 eV lower was passed over, for its poorer product or its other stages."]}}], "notes_on_the_results": {"doubts": ["D3's coefficients for Ru switch near these structures, by a step of about 0.10 eV for each such atom, so HSE06-D3(BJ)'s values are less sure."]}}}, "comparison": {"about": "These are calculated steps on ideal slabs, and no forecast of whether or where a film grows, even where the methods agree. A rule that we built on such steps called 22 of 50 published cases of selective deposition rightly (44%), where always saying “no selectivity” gets 25. What follows comes from the same states as the rates above. The precursor's uptake is how often an empty site gains it for at least a second. Where the bound molecule stays that long, every collision is assumed to count, less any that a calculated saddle before that state turns back. Otherwise it's the collisions times the chance of its likeliest reaction that leaves its central atom there. It has a range where a product can fall back or carry that atom off, or where the whole molecule, if it ignored its neighbours, would fill most sites but leaves within a second, as the further step that uses that state up takes a second or no time. Where r²SCAN+rVV10 has a by-product leave within that second, its calculated exit is the further step, and gives no range.", "log10_of_the_precursor's_uptake_on_Ru(0001)_over_that_on_hydroxylated Si₃N₄": {"r²SCAN+rVV10": [12.9, 11.4, 10.4], "rev-vdW-DF2": [13.2, 11.7, 10.6], "optB88-vdW": [10.7, 9.6, 8.9], "spread": [2.5, 2.1, 1.7]}, "at_250_C": "By r²SCAN+rVV10, on Ru(0001) the precursor binds by 3.2 eV and stays, and is assumed to be taken up at every collision, which is an upper limit, as any barrier on its way in is left out. On hydroxylated Si₃N₄ the precursor is taken up by reacting (O–H* + RuCpEt(CO)₂ → O–Ru(C₅H₅)(CO)₂* + C₂H₆), at about 10^-7 s⁻¹. Its calculated uptake is at least tenfold faster on Ru(0001) by all 3 methods."}}